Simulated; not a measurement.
{"formula": "TlCl", "space_group": "Pm-3m", "property": "relaxed structure and ground state", "method": {"name": "r²SCAN", "program": "VASP 6.6.1", "in_general": "The crystal is relaxed with density functional theory in VASP, a plane-wave PAW code, using r²SCAN, a meta-GGA functional, with spin. DFT starts from a learned potential's guess (PET-MAD or PET-OMat) where that lies near the starting structure, and from the starting structure too where the guess goes far. A few collinear magnetic orders are tried wherever a moment survives, and the relaxation keeps the starting symmetry unless such an order lowers it. All this is at 0 K, for perfectly ordered crystals, without zero-point energy, spin–orbit coupling, a Hubbard U or long-range dispersion forces. VASP gives the energies, forces and stresses, and our own optimiser moves the atoms and the cell, with the stress corrected for the finite cutoff.", "caveats": ["Spin–orbit coupling, which is left out, may narrow this gap. In our tests on 202 insulators with thallium, pooled over methods from PBE and r²SCAN to hybrids and G₀W₀, it took 0.15 eV off the gap in the median, and up to 1.0."]}, "values": {"volume_Å3_per_atom": 28.26, "density_g_per_cm3": 7.05, "formation_energy_eV_per_atom": -1.172, "cohesive_energy_eV_per_atom": 2.85, "band_gap_eV": 2.51, "least_direct_gap_eV": 2.51, "magnetic_order": "none"}, "structure": {"cell": {"a": 3.838}, "sites": [["Tl", "1a", 0, 0, 0], ["Cl", "1b", 0.5, 0.5, 0.5]], "relaxed_in": "r²SCAN", "starting_structure": "a measured one from the Crystallography Open Database", "before_relaxation": {"space_group": "Pm-3m", "cell": {"a": 3.834}, "sites": [["Tl", "1a", 0, 0, 0], ["Cl", "1b", 0.5, 0.5, 0.5]]}}, "measured": ["Measured at an unlisted temperature: a = 3.834 Å (Wyckoff, Crystal Structures, volume 1, 1963; COD 9008794). That cell is probably in the old kX units, and so may be 0.2% too short. The relaxed volume is 0.3% larger."], "notes_on_the_results": {"notes": ["Relaxed TlCl: space group Pm-3m, 2 atoms in the primitive cell, 28.26 Å³ per atom, 7.05 g/cm³", "Neighbours: Tl has 8 Cl at 3.32 Å [TlCl₈ cube]. Cl has 8 Tl at 3.32 Å. The shortest Tl–Tl distance is 3.84 Å.", "Formation energy: −1.172 eV per atom, from hcp Tl (space group P6_3/mmc) and Cl₂ molecules.", "Cohesive energy: 2.85 eV per atom, from free atoms. The elements' own are Tl 2.08, Cl 1.28. These all leave out spin–orbit coupling, which usually lowers a free atom's energy more than a bound one's, and so would probably lower the crystal's cohesive energy.", "Magnetism: no moments survive from a start with parallel spins.", "Band gap (r²SCAN): 2.51 eV, direct, at X. Spin–orbit coupling, which is left out, may narrow this gap. In our tests on 202 insulators with thallium, pooled over methods from PBE and r²SCAN to hybrids and G₀W₀, it took 0.15 eV off the gap in the median, and up to 1.0."]}, "run_times": {"this_calculation": ["The learned potential PET-MAD, first guess at the structure, which DFT may not use (2 atoms): 14 s on 4 vCPUs (AMD EPYC).", "VASP, r²SCAN single point (2 atoms, 5×5×5 k-mesh, spin-polarised, light settings): 16 s on 4 vCPUs (AMD EPYC).", "The learned potential PET-OMat, finite-difference Hessian to precondition DFT's relaxation, 2 runs (2 atoms): 9 to 11 s each on 4 vCPUs (AMD EPYC).", "VASP, r²SCAN relaxation, 2 runs (2 atoms, 3 steps): 35 s (5×5×5 k-mesh) and 41 s (500 k-points) on 4 vCPUs (AMD EPYC).", "VASP, r²SCAN single point with band energies (2 atoms, 256 k-points, bands at 89 k-points): 31 s on 4 vCPUs (AMD EPYC).", "Together these used 10 vCPU-minutes."]}}